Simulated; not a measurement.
{"formula": "K2VS2F", "space_group": "P-3m1", "property": "magnetic ground state among collinear orders", "method": {"name": "r²SCAN", "program": "dft", "known_error": "On insulators without a U in our tests, it told rightly whether a magnet has a net moment or is an antiferromagnet in 124 of 135, missed measured ordered moments by 0.4 μB on average, and gave an order to 9 of 22 that really have none. Its competing phases and elements may have used any of our builds. Put on one zero, their energies agreed within 0.13 meV per atom in nine of ten, but about one magnetic run in fifty ended in another state."}, "notes": ["The moments are spins alone, and a site's is that within a sphere whose radius is about 0.4 of its atom's shortest bond.", "A label such as S1 counts that element's sites, in the structure's order."], "caution": "Some of these results are doubtful; see the notes after them.", "structure": {"cell": {"a": 3.693, "c": 20.429}, "sites": [["K", "1a", 0, 0, 0], ["K", "1b", 0, 0, 0.5], ["K", "2d", "1/3", "2/3", 0.1534], ["V", "2d", "1/3", "2/3", 0.6733], ["S", "2c", 0, 0, 0.2637], ["S", "2d", "1/3", "2/3", 0.3896], ["F", "2d", "1/3", "2/3", 0.9234]], "relaxed_in": "r²SCAN", "starting_structure": "a calculated one, made by putting other elements into a structure from the Materials Project or the Crystallography Open Database and relaxing it with the learned potential PET-OMat"}, "values": {"magnetic_order": "ferromagnetic", "kind_of_order_is_decided_in_this_method": false, "net_moment_μB_per_formula_unit": 2.0, "magnetisation_T": 0.19, "site_moments_μB": {"V": 1.8, "S1": -0.05, "S2": -0.05}, "list_of_orders": [{"order": "spins opposed in 1/3 of the V–V pairs at 3.69 Å, 1/3 at 7.42 Å and 2/3 at 13.55 Å", "energy_meV_per_magnetic_atom": -2.7}, {"order": "spins opposed in none of the V–V pairs at 3.69 Å, all at 7.42 Å and none at 13.55 Å", "energy_meV_per_magnetic_atom": -0.1}, {"order": "spins opposed in none of the V–V pairs at 3.69 Å, all at 7.42 Å and all at 13.55 Å", "energy_meV_per_magnetic_atom": -0.1}, {"order": "spins opposed in none of the V–V pairs at 3.69 Å, none at 7.42 Å and all at 13.55 Å", "energy_meV_per_magnetic_atom": 0.0}, {"order": "parallel spins", "energy_meV_per_magnetic_atom": 0}]}, "ground_state": {"method": "r²SCAN", "program": "dft", "energy_above_hull_meV_per_atom": 34}, "notes_on_the_results": {"notes": ["By their coarse meshes of k-points, the list's energies can be several meV off.", "The magnetic order is undecided, since the lowest states are too close to rank with confidence. One of them has opposed spins and no net moment, and the values are for another.", "This is the lowest state found from 11 collinear starts. The list's distances and energies, per V, are from rougher runs with fewer k-points, on the structure to which parallel spins first relaxed. With the two compared states relaxed and with the full k-points, the best other state (spins opposed in none of the pairs at 3.69 Å, all at 7.42 Å and all at 13.55 Å) lies within 0.1 meV per V of it. The list leaves out further states, from +9.2 up.", "Parallel spins gain 14.6 meV per V by a distortion that changes the crystal's symmetry, to which an opposed order led, and the comparison allows for that.", "A distortion to a lower symmetry strains the crystal by up to 2.4% and shifts atoms by up to 0.02 Å, which is averaged out in the structure that is given. Before that averaging, V has 6 S (4 at 2.47 and 2 at 2.52 Å).", "Without a U, the gap in r²SCAN of a compound with moments on an open d shell can be several times too narrow."]}}